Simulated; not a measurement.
{"formula": "TlAuSnS3", "space_group": "P2_1/m", "property": "Mössbauer parameters", "of": {"nucleus": "119Sn"}, "method": {"name": "r²SCAN+rVV10", "program": "dft", "known_error": "In our tests its isomer shifts missed 27 measured ones by 0.12 mm/s on average, and its splittings were typically a quarter off, and too large for tin(II)."}, "notes": ["The parameters are for atoms at rest. Velocities are for the γ ray of 23.87 keV. The splitting has the sign of eQVzz, for the excited level's tabulated quadrupole moment Q of −132 mb (Stone, IAEA, INDC(NDS)-0833, 2021).", "The isomer shift is against CaSnO₃ or SnO₂, from the density at the nucleus by a straight line that is fitted to the measured shifts of 27 sites. How well it ranks similar crystals hasn't been tested.", "Spin–orbit coupling is left out, which can move the gradients at and beside Tl, Au and Sn. In our tests it moved some heavy elements' by next to nothing, and Bi's in Bi₂Se₃ by over half.", "The remaining notes are on the crystal's structure and ground state.", "Without spin–orbit coupling, a narrow gap in r²SCAN+rVV10 of a compound of Sb, Te, Hg or Tl can be too wide as well as too narrow."], "values": {"sites": {"Sn": {"isomer_shift_mm_per_s": 1.24, "quadrupole_splitting_mm_per_s": 0.57, "Vzz_1e21_V_per_m2": -6.57, "asymmetry": 0.49, "Vzz_axis": "towards a neighbouring S"}}}, "structure": {"cell": {"a": 8.799, "b": 3.796, "c": 9.777, "beta": 111.12}, "sites": [["Tl", "2e", 0.2048, 0.25, 0.1793], ["Au", "2e", 0.5549, 0.25, 0.9021], ["Sn", "2e", 0.8442, 0.25, 0.3383], ["S", "2e", 0.3558, 0.25, 0.67], ["S", "2e", 0.8173, 0.25, 0.0769], ["S", "2e", 0.9328, 0.25, 0.6181]], "relaxed_in": "r²SCAN+rVV10", "starting_structure": "a calculated one from the Open Quantum Materials Database"}, "ground_state": {"method": "r²SCAN+rVV10", "program": "dft", "energy_above_hull_meV_per_atom": 55, "magnetic_order": "none"}, "notes_on_the_results": {"notes": ["By Löwdin's projections, Sn's valence shell holds 1.20 s and 1.97 p electrons, of which the p orbital along the axis of Vzz holds 0.67 electrons, and the two across it 0.65 each on average. These counts move charge from anions to cations, so they compare only between sites with like neighbours, and to about 0.03 electron. In our tests an imbalance of under 0.2 electron followed the gradient poorly. In a few test crystals an s electron was worth about +3.6 mm/s of shift, and a p electron −0.4."]}, "run_times": {"this_property": ["r²SCAN+rVV10 single point with electric field gradients (12 atoms, 120 k-points): 5 s on 16 vCPUs (AMD EPYC).", "r²SCAN+rVV10 single point (12 atoms, 120 k-points): 14 s on 16 vCPUs (Intel Xeon).", "Together these used 5.1 vCPU-minutes."]}}